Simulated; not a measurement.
{"formula": "Pd2Sc2O7", "space_group": "Fd-3m", "property": "spin–orbit splittings at the band edges", "method": {"name": "r²SCAN with spin–orbit coupling", "program": "dft", "known_error": "In our tests on 11 semiconductors with no atom heavier than tellurium, r²SCAN's split-off energies were typically 5% under the measured ones (in Carrier and Wei, arXiv:cond-mat/0403409), while its gaps are usually too narrow, and its spin splittings have had only one test against measurement (Sakano et al., arXiv:1205.3005)."}, "notes": ["The bands, and so the gap, were made self-consistent with spin–orbit coupling, with no atom moved.", "The crystal has an inversion, which with time reversal keeps every level twofold, so no band's spins are split.", "The remaining notes are on the crystal's structure and ground state.", "In our tests on compounds of Rh, Ir, Pd, Pt or Au with oxygen or a halogen, the gap in r²SCAN was typically 30 to 50% narrower than HSE06's, which may itself be too wide."], "values": {"r²SCAN_gap_without_the_coupling_eV": 1.73, "r²SCAN_gap_with_the_coupling_eV": 1.72, "valence_top_at": "X", "conduction_bottom_at": "Γ", "valence_spin_splitting_meV": 0, "valence_spin_splitting_coefficient_α_eV_Å": 0, "conduction_spin_splitting_meV": 0, "conduction_spin_splitting_coefficient_α_eV_Å": 0}, "structure": {"origin_choice": 2, "cell": {"a": 9.809}, "sites": [["Pd", "16c", 0, 0, 0], ["Sc", "16d", 0.5, 0.5, 0.5], ["O", "8b", 0.375, 0.375, 0.375], ["O", "48f", 0.3468, 0.125, 0.125]], "relaxed_in": "r²SCAN", "starting_structure": "a calculated one from the Alexandria database"}, "ground_state": {"method": "r²SCAN", "program": "dft", "energy_above_hull_meV_per_atom": 0, "magnetic_order": "none"}, "notes_on_the_results": {"notes": ["Without the coupling, neither edge is a threefold level that lies clear of the other bands, so no split-off energy is given."]}, "run_times": {"this_property": ["r²SCAN+SOC single point with band energies (22 atoms, 4×4×4 k-mesh, with a search for the band edges over many further k-points): 13 s on 16 vCPUs (AMD EPYC)."]}}